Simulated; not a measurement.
{"formula": "PtAuBi", "space_group": "F-43m", "property": "Mössbauer parameters", "of": {"nucleus": "197Au"}, "method": {"name": "r²SCAN", "program": "dft", "known_error": "In our tests on ten salts, and no alloy, its splittings missed the measured ones by 0.4 mm/s on average, and by as much where they were small."}, "notes": ["The parameters are for atoms at rest. They are calculated with harder PAW data than usual. Velocities are for the γ ray of 77.3 keV.", "The values leave out spin–orbit coupling."], "structure": {"cell": {"a": 6.473}, "sites": [["Pt", "4a", 0, 0, 0], ["Au", "4c", 0.25, 0.25, 0.25], ["Bi", "4d", 0.75, 0.75, 0.75]], "relaxed_in": "r²SCAN", "starting_structure": "a calculated one from the Alexandria database"}, "values": {"sites": {"Au": {"isomer_shift_mm_per_s": null, "quadrupole_splitting_mm_per_s": 0}}}, "ground_state": {"method": "r²SCAN", "program": "dft", "energy_above_hull_meV_per_atom": 96, "magnetic_order": "none"}, "notes_on_the_results": {"notes": ["At Au the isomer shift comes out as +0.94 mm/s.", "By Löwdin's projections, Au's d orbitals hold 9.74 electrons. These counts move charge from anions to cations, so they compare only between sites with like neighbours, and to about 0.03 electron.", "The isomer shift is against a source in Pt, from the density at the nucleus by a straight line that is fitted to the measured shifts of 12 sites. It misses those by nearly a fifth of their range, so the shift isn't given as a value."]}, "run_times": {"this_property": ["r²SCAN single point with electric field gradients, 2 runs (3 atoms, 800 eV cutoff): 38 s (18×18×18 k-mesh) and 78 s (25×25×25 k-mesh) on 4 vCPUs (Intel Xeon).", "r²SCAN single point (3 atoms, 15×15×15 k-mesh): 19 s on 4 vCPUs (Intel Xeon).", "Together these used 9.0 vCPU-minutes."]}}